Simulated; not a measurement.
{"formula": "La2Au6Ga", "space_group": "P-3m1", "property": "Bader charges", "method": {"name": "r²SCAN, with Bader's analysis of the density", "program": "our DFT code", "known_error": "In our tests on over 100 crystals, our DFT code's and VASP's mean charges of an element differed by 0.01 e in the median, and by about 0.3 e at most, in perchlorates, where our DFT code's match a calculation with all the electrons."}, "notes": ["A Bader charge is not an oxidation state: in a salt it's usually smaller, and in an alloy it also counts how the atoms share the space.", "Our own script averages the atoms' charges, and gives any maximum of the density on a bond between two like atoms of a non-metal or metalloid to those atoms.", "Electrons between the atoms, as in an electride, count as an atom's unless the density has a maximum there.", "The values leave out spin–orbit coupling."], "values": {"mean_charges_e": {"La": 1.72, "Au": -0.67, "Ga": 0.57}, "mean_basin_volumes_Å3": {"La": 20.8, "Au": 23.3, "Ga": 13.9}}, "structure": {"cell": {"a": 6.339, "c": 5.609}, "sites": [["La", "2d", "1/3", "2/3", 0.1715], ["Au", "6i", 0.18, 0.82, 0.6879], ["Ga", "1a", 0, 0, 0]], "relaxed_in": "r²SCAN", "starting_structure": "a calculated one from the Alexandria database"}, "ground_state": {"method": "r²SCAN", "program": "our DFT code", "energy_above_hull_meV_per_atom": 49, "magnetic_order": "none"}, "run_times": {"this_property": ["Our DFT code, r²SCAN single point with Bader charges (9 atoms, 576 k-points): 37 s on 4 vCPUs (AMD EPYC)."]}}